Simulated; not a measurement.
{"material": "amorphous SiO₂/largely crystalline HfO₂ with an oxide layer of 75% Pr and 25% Gd", "family": "dipole layers between amorphous silica and largely crystalline hafnia", "design": {"dopant": "Pr", "codopant": "Gd", "share": 25}, "added_cations_1e14_per_cm2": {"Gd": 1.81, "Pr": 5.44}, "method": "Learned potentials made this structure. NEP89 quenched the two films, and PET-MAD relaxed them, and then, with every mass set to 25 u, melted the middle of the stack at 5000 K, held it at 3200 K for 4.5 ps, cooled it to 1400 K in 9 ps and then to 100 K, and relaxed it. r²SCAN in VASP at 420 eV (PAW, Γ point, dipole correction) then relaxed it for up to 12 steps, towards 0.12 eV/Å. Atoms tagged 0 stayed where the potentials put them, and those tagged 2 moved as one body. A threshold shift is the vacuum step of a blank, which is the same stack with a layer of HfO₂, less this stack's. The learned potential is poor for open 4f shells, so it melted Y in place of Gd, and only the DFT relaxation tells the two apart. There Gd is trivalent, with its 4f electrons held in the core, so their levels are left out of the gap. The learned potential is poor for open 4f shells, so it melted La in place of Pr, and only the DFT relaxation tells the two apart. There Pr is trivalent, with its 4f electrons held in the core, so their levels are left out of the gap. Our DFT code has no PAW file of Eu, Gd or Yb with 4f in the core, so VASP calculated these cells. The undoped ones are our DFT code's.", "check_against_measurements": "This method missed its check: for six elements, differences between mean shifts were 0.32 V off, where 0.25 was allowed and predicting no change gives 0.44. That supports a large change's direction, and not its size. The other quantities are unchecked. Measured with Gd alone, in other stacks: about −0.35 V from a cap of unknown dose, though +0.11 V without the gate's silicon overlayer (Caraveo-Frescas et al., Applied Physics Letters, 2012). No measured shift was compared for Pr.", "limits": "There is no silicon channel, gate metal or fixed charge, and the layer was put at the interface by hand. The potentials have no explicit long-range electrostatics. PET-MAD's energies favour large dipoles more than r²SCAN's do, so it probably exaggerates differences between layers. The slab's free faces can set its gap. The melt's height is fixed by an assumed volume for each oxide, which the added thickness mostly repeats.", "note": "This is one small glass. Its step scatters from glass to glass by 0.6 to 1.2 V, depending on the layer, so only the mean of many is a prediction. A state's shares are of its weight inside VASP's PAW spheres, and another division would give other shares.", "caution": "Some of these results are doubtful; see the notes after them.", "zero_of_the_shifts": "The blank only adds HfO₂ to HfO₂, which should shift nothing, yet its vacuum step lies 0.26 ± 0.05 V from that of the stack with no layer, for an unknown cause. So the zero of these shifts is unsure by about that much, and those from the blank were mostly more negative than the measured ones.", "threshold_shift_of_all_cells_V": {"mean": -0.551, "standard_error": 0.065, "cells": 128, "mean_from_the_stack_with_no_layer": -0.287}, "r2SCAN": {"vacuum_step_hafnia_less_silica_eV": -0.45, "slab_gap_eV": 4.013, "highest_filled_state_shares": {"Si": 0.0, "O": 0.88, "Hf": 0.06, "Pr": 0.0, "Gd": 0.07}, "lowest_empty_state_shares": {"Si": 0.07, "O": 0.32, "Hf": 0.09, "Pr": 0.5, "Gd": 0.02}, "threshold_shift_V": -1.692, "largest_force_left_eV_per_angstrom": 0.354, "dopants": {"Gd": {"effective_coordination_number": 5.49, "oxygen_bond_angstrom": 2.297, "share_of_its_oxygens_on_Si": 0.42, "share_of_its_oxygens_on_Hf": 0.5}, "Pr": {"effective_coordination_number": 5.0, "oxygen_bond_angstrom": 2.411, "share_of_its_oxygens_on_Si": 0.52, "share_of_its_oxygens_on_Hf": 0.38}}, "Si_O_Si_bridges": 42, "oxygens_on_one_Si": 12, "O_O_bonds": 0}, "structure_from_the_learned_potentials": {"cell_angstrom": [10.5, 10.5, 30.0], "elements": "Si Si O O O Si O Si Si O O Si O O Si O O O O O O Si O O Si Si Si Si O O O Si O O O O Si O Si O O O O O Si O O O Si O O Si O Si O O Si O O O Si O Si O O O O O Si O Si O Hf O Hf O O O O O O O O O Hf Hf Hf Hf O O O O O O O Hf Hf Hf O O O O O Hf Hf O O O O Hf O Hf O O O Hf O Hf Hf O Hf O O Hf O O O O Hf Hf Hf O Hf O O O O O Hf O Hf O O O O O O O O O Pr Gd Pr Pr Pr O Gd O Pr O Pr O O O", "tags": "11010011101110000100101101000010011000100000001101111100010111110011101111111111112121212122211211222122222122221212212212121221212111212111122211111111111111111111", "positions_angstrom": [[6.35, 3.928, 12.557], [5.68, 7.514, 9.784], [6.332, 1.3, 5.484], [0.18, 8.148, 14.006], [5.314, 8.679, 8.692], [4.929, 1.329, 6.338], [1.754, 0.317, 14.519], [8.419, 3.364, 10.753], [3.047, 1.151, 14.05], [9.841, 3.925, 7.212], [7.006, 2.934, 11.415], [8.214, 5.983, 11.961], [2.773, 5.234, 12.977], [1.359, 10.039, 5.731], [8.41, 9.022, 7.679], [3.289, 8.158, 5.911], [5.456, 6.79, 6.708], [9.045, 4.66, 11.509], [3.045, 9.826, 7.924], [9.927, 9.384, 7.25], [4.467, 6.59, 10.31], [8.284, 3.799, 7.673], [1.503, 1.028, 10.945], [6.721, 1.42, 16.48], [10.483, 0.13, 6.376], [10.258, 6.604, 13.743], [7.74, 1.018, 6.259], [6.879, 6.454, 7.402], [4.402, 2.863, 6.418], [0.426, 1.409, 7.246], [3.619, 0.724, 12.562], [3.821, 6.833, 6.69], [3.861, 0.31, 5.648], [4.749, 3.669, 12.573], [8.003, 5.256, 18.837], [8.003, 7.577, 7.074], [0.567, 2.962, 7.638], [3.082, 6.84, 8.169], [0.616, 2.375, 10.743], [7.867, 2.301, 7.245], [8.279, 9.181, 9.271], [9.19, 0.723, 5.505], [6.716, 6.516, 9.021], [3.444, 5.372, 6.064], [4.472, 10.071, 8.697], [1.948, 3.514, 7.063], [2.695, 2.759, 14.026], [4.0, 0.028, 10.179], [2.856, 9.693, 6.294], [7.007, 3.64, 13.959], [4.305, 4.53, 15.083], [3.408, 5.796, 9.36], [6.339, 8.373, 11.0], [7.398, 10.43, 16.5], [8.104, 3.951, 9.265], [0.556, 2.949, 9.256], [3.469, 4.04, 7.014], [0.602, 6.235, 12.325], [7.447, 10.14, 7.041], [4.786, 8.152, 14.267], [3.653, 4.05, 13.717], [2.358, 9.101, 11.801], [1.614, 5.085, 11.809], [1.166, 3.536, 11.741], [3.98, 4.497, 8.519], [5.157, 0.792, 7.872], [2.176, 5.448, 10.339], [9.509, 2.156, 11.034], [2.801, 0.038, 11.301], [7.414, 4.981, 6.977], [7.976, 8.716, 10.819], [8.602, 7.218, 10.989], [7.978, 6.649, 20.363], [0.851, 2.562, 19.005], [7.944, 1.42, 20.417], [1.031, 10.352, 18.563], [9.503, 0.156, 20.191], [9.713, 5.423, 20.638], [6.019, 7.966, 20.831], [8.732, 10.411, 17.45], [2.799, 2.672, 20.756], [9.649, 2.668, 20.878], [2.654, 9.632, 24.507], [4.338, 7.824, 18.743], [2.651, 2.948, 22.981], [2.703, 3.88, 19.091], [6.151, 8.196, 22.987], [9.73, 8.966, 18.587], [4.402, 6.793, 22.501], [6.309, 9.327, 17.054], [9.653, 9.628, 24.512], [7.901, 9.315, 22.694], [2.651, 1.571, 24.454], [9.755, 7.932, 20.713], [6.147, 2.693, 20.846], [4.404, 0.282, 24.079], [2.634, 9.206, 19.253], [9.67, 3.985, 19.155], [2.652, 6.822, 24.457], [0.902, 9.315, 22.691], [0.905, 6.794, 22.5], [1.005, 5.134, 18.813], [0.902, 4.065, 22.689], [6.152, 2.948, 22.982], [7.903, 0.281, 24.08], [2.649, 4.38, 24.508], [7.9, 6.795, 22.501], [4.335, 5.185, 18.707], [4.401, 1.544, 22.498], [7.902, 5.531, 24.08], [0.904, 1.543, 22.496], [9.652, 2.947, 22.981], [2.688, 5.39, 20.651], [6.153, 4.376, 24.51], [9.698, 1.674, 15.115], [4.401, 5.532, 24.082], [7.903, 1.543, 22.497], [5.963, 9.108, 19.041], [0.903, 5.531, 24.079], [9.652, 6.818, 24.454], [0.778, 1.145, 20.381], [4.402, 4.066, 22.693], [2.703, 7.952, 20.868], [9.652, 8.197, 22.985], [1.163, 7.776, 18.812], [4.405, 9.318, 22.69], [9.652, 1.567, 24.45], [2.712, 6.977, 16.06], [2.653, 8.198, 22.984], [4.422, 1.318, 20.342], [0.903, 0.282, 24.077], [6.331, 0.21, 20.21], [4.387, 6.503, 20.383], [7.948, 2.707, 18.874], [6.151, 9.626, 24.516], [4.61, 2.62, 18.795], [9.653, 4.378, 24.509], [4.25, 10.385, 18.828], [6.259, 4.043, 19.088], [6.157, 4.216, 17.046], [0.948, 6.523, 20.419], [6.153, 1.566, 24.449], [7.903, 4.066, 22.691], [6.149, 6.817, 24.456], [8.671, 6.433, 13.445], [4.371, 0.951, 14.954], [6.163, 5.472, 20.543], [9.791, 7.79, 17.062], [7.822, 8.183, 19.026], [9.983, 3.864, 17.134], [8.137, 3.317, 15.881], [4.718, 2.627, 16.477], [2.591, 7.822, 13.754], [0.828, 1.81, 16.7], [9.804, 10.356, 13.788], [2.651, 3.206, 17.136], [0.739, 6.273, 16.865], [0.258, 5.61, 14.863], [5.862, 9.854, 13.535], [8.237, 9.735, 12.017], [4.777, 6.466, 16.498], [2.559, 0.143, 20.674], [6.665, 5.48, 12.031], [7.703, 10.024, 14.922]]}, "structure_after_r2SCAN": {"cell_angstrom": [10.5, 10.5, 30.0], "elements": "Si Si O O O Si O Si Si O O Si O O Si O O O O O O Si O O Si Si Si Si O O O Si O O O O Si O Si O O O O O Si O O O Si O O Si O Si O O Si O O O Si O Si O O O O O Si O Si O Hf O Hf O O O O O O O O O Hf Hf Hf Hf O O O O O O O Hf Hf Hf O O O O O Hf Hf O O O O Hf O Hf O O O Hf O Hf Hf O Hf O O Hf O O O O Hf Hf Hf O Hf O O O O O Hf O Hf O O O O O O O O O Pr Gd Pr Pr Pr O Gd O Pr O Pr O O O", "tags": "11010011101110000100101101000010011000100000001101111100010111110011101111111111112121212122211211222122222122221212212212121221212111212111122211111111111111111111", "positions_angstrom": [[6.433, 3.915, 12.613], [5.725, 7.544, 9.8], [6.332, 1.3, 5.484], [0.624, 8.1, 14.088], [5.314, 8.679, 8.692], [4.929, 1.329, 6.338], [2.473, 0.116, 14.606], [8.447, 3.395, 10.762], [3.597, 1.143, 14.028], [9.841, 3.925, 7.212], [7.034, 2.974, 11.403], [8.307, 6.036, 11.993], [2.798, 5.228, 13.085], [1.359, 10.039, 5.731], [8.41, 9.022, 7.679], [3.289, 8.158, 5.911], [5.456, 6.79, 6.708], [9.079, 4.665, 11.566], [3.045, 9.826, 7.924], [9.927, 9.384, 7.25], [4.502, 6.62, 10.315], [8.284, 3.799, 7.673], [1.537, 1.113, 11.025], [7.733, 1.571, 16.104], [10.483, 0.13, 6.376], [10.443, 6.686, 13.708], [7.74, 1.018, 6.259], [6.879, 6.454, 7.402], [4.402, 2.863, 6.418], [0.426, 1.409, 7.246], [3.832, 0.876, 12.443], [3.821, 6.833, 6.69], [3.861, 0.31, 5.648], [4.82, 3.752, 12.508], [8.915, 5.394, 18.587], [8.003, 7.577, 7.074], [0.567, 2.962, 7.638], [3.082, 6.84, 8.169], [0.641, 2.444, 10.768], [7.867, 2.301, 7.245], [8.279, 9.181, 9.271], [9.19, 0.723, 5.505], [6.716, 6.516, 9.021], [3.444, 5.372, 6.064], [4.472, 10.071, 8.697], [1.948, 3.514, 7.063], [3.069, 2.71, 14.199], [3.961, -0.0, 10.154], [2.856, 9.693, 6.294], [7.058, 3.45, 14.001], [4.68, 4.68, 14.973], [3.445, 5.808, 9.37], [6.413, 8.39, 11.004], [8.456, 10.627, 16.356], [8.104, 3.951, 9.265], [0.556, 2.949, 9.256], [3.469, 4.04, 7.014], [0.647, 6.253, 12.266], [7.447, 10.14, 7.041], [5.362, 8.156, 14.439], [3.828, 4.117, 13.748], [2.278, 9.325, 11.989], [1.694, 5.111, 11.86], [1.205, 3.573, 11.781], [3.98, 4.497, 8.519], [5.157, 0.792, 7.872], [2.26, 5.439, 10.379], [9.54, 2.192, 11.043], [2.865, 0.148, 11.344], [7.414, 4.981, 6.977], [8.053, 8.704, 10.822], [8.636, 7.181, 10.897], [8.846, 6.763, 20.112], [1.68, 2.671, 18.819], [8.81, 1.523, 20.196], [1.909, 10.477, 18.363], [10.388, 0.272, 20.01], [10.587, 5.535, 20.4], [6.859, 8.066, 20.58], [9.786, 10.669, 17.292], [3.701, 2.766, 20.481], [10.505, 2.775, 20.652], [3.546, 9.73, 24.249], [5.212, 7.917, 18.451], [3.544, 3.046, 22.724], [3.532, 3.936, 18.818], [7.043, 8.295, 22.729], [10.645, 9.094, 18.485], [5.294, 6.892, 22.243], [7.261, 9.627, 16.892], [10.546, 9.726, 24.254], [8.794, 9.414, 22.436], [3.543, 1.67, 24.196], [10.637, 8.036, 20.486], [7.034, 2.804, 20.617], [5.296, 0.381, 23.821], [3.509, 9.326, 19.044], [10.51, 4.057, 18.966], [3.544, 6.921, 24.199], [1.794, 9.414, 22.433], [1.797, 6.893, 22.242], [1.845, 5.206, 18.569], [1.794, 4.164, 22.431], [7.044, 3.047, 22.724], [8.795, 0.38, 23.822], [3.542, 4.479, 24.25], [8.793, 6.894, 22.243], [5.134, 5.267, 18.436], [5.293, 1.643, 22.24], [8.795, 5.63, 23.822], [1.797, 1.642, 22.238], [10.545, 3.046, 22.723], [3.55, 5.488, 20.398], [7.046, 4.475, 24.253], [10.48, 1.78, 14.728], [5.294, 5.63, 23.824], [8.796, 1.642, 22.239], [6.832, 9.22, 18.819], [1.795, 5.63, 23.821], [10.545, 6.917, 24.196], [1.667, 1.242, 20.167], [5.295, 4.164, 22.435], [3.61, 8.047, 20.616], [10.545, 8.296, 22.728], [2.005, 7.91, 18.619], [5.298, 9.416, 22.432], [10.544, 1.666, 24.192], [3.156, 6.988, 15.871], [3.546, 8.297, 22.726], [5.339, 1.448, 20.085], [1.795, 0.381, 23.82], [7.218, 0.318, 19.968], [5.24, 6.596, 20.129], [8.788, 2.828, 18.682], [7.044, 9.724, 24.258], [5.589, 2.712, 18.526], [10.545, 4.477, 24.251], [5.13, 10.479, 18.63], [7.154, 4.163, 18.789], [7.053, 4.415, 16.757], [1.828, 6.606, 20.178], [7.046, 1.664, 24.191], [8.795, 4.164, 22.434], [7.042, 6.916, 24.198], [8.824, 6.684, 13.396], [5.038, 0.985, 14.736], [7.024, 5.593, 20.221], [10.484, 7.92, 16.979], [8.694, 8.365, 18.872], [10.756, 3.834, 16.935], [9.054, 3.549, 15.369], [5.658, 2.767, 16.164], [3.082, 8.142, 13.934], [1.506, 1.814, 16.573], [10.532, 10.374, 13.474], [3.507, 3.056, 16.98], [1.222, 6.263, 16.657], [0.141, 5.526, 14.793], [6.656, 9.893, 13.942], [8.452, 9.683, 12.018], [5.354, 6.528, 16.293], [3.442, 0.244, 20.448], [6.78, 5.504, 12.217], [8.737, 9.983, 14.853]]}, "notes_on_the_results": {"known_limit": "Where our DFT code holds a lanthanide's 4f shell in the core, it uses pslibrary's PAW files with an added f projector. That projector was set by agreement with VASP, so a repeat in VASP isn't wholly independent. "}, "run_times": ["melt and quench of 2 cells with the learned potential PET-MAD, 64 runs (164 atoms): 1,934 to 5,823 s each on 4 vCPUs (AMD EPYC, Intel Xeon).", "r²SCAN relaxation in VASP, 128 runs (164 atoms): 898 to 4,539 s each on 16 vCPUs (AMD EPYC, Intel Xeon).", "HSE06 single point in VASP, 4 runs (164 atoms): 1,324 to 2,390 s each on 16 vCPUs (AMD EPYC, Intel Xeon)."]}